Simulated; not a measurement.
{"series": "an adatom's exchange into the top layer, as the crystal changes (dopant: Si; its sublattice: cation sites; face: (10-10); cover: none)", "what_changes": "the crystal", "about": "These values are gathered from the members' own records, and the series may have further members that aren't given here. A pair of members is compared in the methods that have both. The methods disagree on it if two put it in opposite orders, each by more than any stated margin, and it's otherwise too close to tell if one is within that margin. Signs are counted likewise. A percentage is null where the mean size is within the margin. Agreement between methods doesn't show that they're right.", "quantities": [{"quantity": "the barrier from the lowest earlier minimum on the surface to the saddle, in eV", "methods_and_checks": ["Plane-wave PAW DFT on slabs in the DFT code, with no zero-point terms. A learned potential proposed the structures, r²SCAN+rVV10 converged them, and any other method is a single point on those. This sort of step hasn't been checked against measurements. Where 17 of our saddles' energies from the gas were set against experiments, mostly for small molecules on silicon and metals, r²SCAN+rVV10 was off by 0.38 eV on average (70% of their mean size), and too low in 16. On the same structures the error was 0.30 eV (55%) in rev-vdW-DF2, 0.28 eV (51%) in RPBE. RPBE has no dispersion term, so can put a state that dispersion binds, as it does a large adsorbed molecule, far too high. The methods' agreement is therefore also counted without it."], "members": [{"member": "AlN", "r²SCAN+rVV10": 1.59, "HSE06-D3(BJ)": 1.64, "rev-vdW-DF2": 1.52, "RPBE": 1.58}, {"member": "GaN", "r²SCAN+rVV10": 0.83, "HSE06-D3(BJ)": 0.95, "rev-vdW-DF2": 0.81, "RPBE": 0.8}, {"member": "InN", "note": "Its own record lists a doubt. ", "r²SCAN+rVV10": 0.91, "HSE06-D3(BJ)": 1.0, "rev-vdW-DF2": 0.9, "RPBE": 0.89}], "agreement": {"margin": 0.03, "all methods but RPBE": {"on_each_member's_sign": {"agree": 3, "disagree": 0}, "on_each_pair's_order": {"agree": 3, "disagree": 0}}, "all methods": {"on_each_member's_sign": {"agree": 3, "disagree": 0}, "on_each_pair's_order": {"agree": 3, "disagree": 0}}, "HSE06-D3(BJ) against r²SCAN+rVV10": {"on_each_member's_sign": {"agree": 3, "disagree": 0}, "on_each_pair's_order": {"agree": 3, "disagree": 0}, "mean_difference": 0.0867, "mean_absolute_difference_as_percent_of_the_mean_size": 7.8, "mean_absolute_difference_in_changes_between_members_as_percent_of_their_mean_size": 9.2}, "rev-vdW-DF2 against r²SCAN+rVV10": {"on_each_member's_sign": {"agree": 3, "disagree": 0}, "on_each_pair's_order": {"agree": 3, "disagree": 0}, "mean_difference": -0.0333, "mean_absolute_difference_as_percent_of_the_mean_size": 3.0, "mean_absolute_difference_in_changes_between_members_as_percent_of_their_mean_size": 7.9}, "RPBE against r²SCAN+rVV10": {"on_each_member's_sign": {"agree": 3, "disagree": 0}, "on_each_pair's_order": {"agree": 3, "disagree": 0}, "mean_difference": -0.02, "mean_absolute_difference_as_percent_of_the_mean_size": 1.8, "mean_absolute_difference_in_changes_between_members_as_percent_of_their_mean_size": 2.6}}}, {"quantity": "the largest rise on the whole way from the reactants to the products, any desorption included, in eV", "methods_and_checks": ["Plane-wave PAW DFT on slabs in the DFT code, with no zero-point terms. A learned potential proposed the structures, r²SCAN+rVV10 converged them, and any other method is a single point on those. This sort of step hasn't been checked against measurements. Where 17 of our saddles' energies from the gas were set against experiments, mostly for small molecules on silicon and metals, r²SCAN+rVV10 was off by 0.38 eV on average (70% of their mean size), and too low in 16. On the same structures the error was 0.30 eV (55%) in rev-vdW-DF2, 0.28 eV (51%) in RPBE. RPBE has no dispersion term, so can put a state that dispersion binds, as it does a large adsorbed molecule, far too high. The methods' agreement is therefore also counted without it."], "members": [{"member": "AlN", "r²SCAN+rVV10": 1.59, "HSE06-D3(BJ)": 1.64, "rev-vdW-DF2": 1.52, "RPBE": 1.58}, {"member": "GaN", "r²SCAN+rVV10": 0.83, "HSE06-D3(BJ)": 0.95, "rev-vdW-DF2": 0.81, "RPBE": 0.8}, {"member": "InN", "note": "Its own record lists a doubt. ", "r²SCAN+rVV10": 0.91, "HSE06-D3(BJ)": 1.0, "rev-vdW-DF2": 0.9, "RPBE": 0.89}], "agreement": {"margin": 0.03, "all methods but RPBE": {"on_each_member's_sign": {"agree": 3, "disagree": 0}, "on_each_pair's_order": {"agree": 3, "disagree": 0}}, "all methods": {"on_each_member's_sign": {"agree": 3, "disagree": 0}, "on_each_pair's_order": {"agree": 3, "disagree": 0}}, "HSE06-D3(BJ) against r²SCAN+rVV10": {"on_each_member's_sign": {"agree": 3, "disagree": 0}, "on_each_pair's_order": {"agree": 3, "disagree": 0}, "mean_difference": 0.0867, "mean_absolute_difference_as_percent_of_the_mean_size": 7.8, "mean_absolute_difference_in_changes_between_members_as_percent_of_their_mean_size": 9.2}, "rev-vdW-DF2 against r²SCAN+rVV10": {"on_each_member's_sign": {"agree": 3, "disagree": 0}, "on_each_pair's_order": {"agree": 3, "disagree": 0}, "mean_difference": -0.0333, "mean_absolute_difference_as_percent_of_the_mean_size": 3.0, "mean_absolute_difference_in_changes_between_members_as_percent_of_their_mean_size": 7.9}, "RPBE against r²SCAN+rVV10": {"on_each_member's_sign": {"agree": 3, "disagree": 0}, "on_each_pair's_order": {"agree": 3, "disagree": 0}, "mean_difference": -0.02, "mean_absolute_difference_as_percent_of_the_mean_size": 1.8, "mean_absolute_difference_in_changes_between_members_as_percent_of_their_mean_size": 2.6}}}, {"quantity": "the reaction energy, in eV", "methods_and_checks": ["Plane-wave PAW DFT on slabs in the DFT code, with no zero-point terms. A learned potential proposed the structures, r²SCAN+rVV10 converged them, and any other method is a single point on those. This sort of step hasn't been checked against measurements. Where 17 of our saddles' energies from the gas were set against experiments, mostly for small molecules on silicon and metals, r²SCAN+rVV10 was off by 0.38 eV on average (70% of their mean size), and too low in 16. On the same structures the error was 0.30 eV (55%) in rev-vdW-DF2, 0.28 eV (51%) in RPBE. RPBE has no dispersion term, so can put a state that dispersion binds, as it does a large adsorbed molecule, far too high. The methods' agreement is therefore also counted without it."], "members": [{"member": "AlN", "r²SCAN+rVV10": 0.05, "HSE06-D3(BJ)": 0.12, "rev-vdW-DF2": 0.07, "RPBE": 0.15}, {"member": "GaN", "r²SCAN+rVV10": -1.49, "HSE06-D3(BJ)": -1.62, "rev-vdW-DF2": -1.67, "RPBE": -1.75}, {"member": "InN", "note": "Its own record lists a doubt. The program warned of one of its states in HSE06-D3(BJ).", "r²SCAN+rVV10": -2.78, "HSE06-D3(BJ)": -2.57, "rev-vdW-DF2": -2.95, "RPBE": -2.93}], "agreement": {"margin": 0.03, "all methods but RPBE": {"on_each_member's_sign": {"agree": 3, "disagree": 0}, "on_each_pair's_order": {"agree": 3, "disagree": 0}}, "all methods": {"on_each_member's_sign": {"agree": 3, "disagree": 0}, "on_each_pair's_order": {"agree": 3, "disagree": 0}}, "HSE06-D3(BJ) against r²SCAN+rVV10": {"on_each_member's_sign": {"agree": 3, "disagree": 0}, "on_each_pair's_order": {"agree": 3, "disagree": 0}, "mean_difference": 0.05, "mean_absolute_difference_as_percent_of_the_mean_size": 9.5, "mean_absolute_difference_in_changes_between_members_as_percent_of_their_mean_size": 12.0}, "rev-vdW-DF2 against r²SCAN+rVV10": {"on_each_member's_sign": {"agree": 3, "disagree": 0}, "on_each_pair's_order": {"agree": 3, "disagree": 0}, "mean_difference": -0.11, "mean_absolute_difference_as_percent_of_the_mean_size": 8.6, "mean_absolute_difference_in_changes_between_members_as_percent_of_their_mean_size": 7.1}, "RPBE against r²SCAN+rVV10": {"on_each_member's_sign": {"agree": 3, "disagree": 0}, "on_each_pair's_order": {"agree": 3, "disagree": 0}, "mean_difference": -0.103, "mean_absolute_difference_as_percent_of_the_mean_size": 11.8, "mean_absolute_difference_in_changes_between_members_as_percent_of_their_mean_size": 12.7}}}]}